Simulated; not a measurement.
{"formula": "K2GeF4", "space_group": "Cmcm", "property": "relaxed structure and formation energy", "method": {"name": "r²SCAN", "program": "dft", "known_error": "On oxides and halides in our tests, it missed measured formation enthalpies by 0.07 eV per atom and volumes by 1% on average. Its competing phases and elements may have used any of our builds. Put on one zero, their energies agreed within 0.13 meV per atom in nine of ten, but about one magnetic run in fifty ended in another state."}, "notes": ["The hull is built from a list of measured and predicted phases of these elements, in the same method. Most of those were relaxed by a learned potential and then loosely by DFT, which in a few left the potential's cell as it was.", "A label such as F1 counts that element's sites, in the structure's order.", "The formation energy is relative to bcc K, diamond Ge and F₂ molecules.", "Our list of phases has no other structure of this formula, so none was compared.", "The gap of a halide in r²SCAN is typically 25 to 35% too narrow, by our tests."], "structure": {"cell": {"a": 8.746, "b": 10.857, "c": 5.519}, "sites": [["K", "8g", 0.2396, 0.1469, 0.25], ["Ge", "4c", 0, 0.4116, 0.25], ["F", "8f", 0, 0.2874, 0.0194], ["F", "8g", 0.2342, 0.3916, 0.25]], "relaxed_in": "r²SCAN", "before_relaxation": {"source": "a calculated one from the Alexandria database", "space_group": "P2_1/m", "cell": {"a": 6.868, "b": 5.649, "c": 7.902, "beta": 104.41}, "sites": [["K", "2e", 0.0945, 0.25, 0.3681], ["K", "2e", 0.357, 0.25, 0.8916], ["Ge", "2e", 0.8694, 0.25, 0.9053], ["F", "2e", 0.7362, 0.25, 0.1096], ["F", "2e", 0.9858, 0.25, 0.6617], ["F", "4f", 0.3169, 0.5152, 0.1962]]}}, "values": {"formation_energy_eV_per_atom": -2.684, "energy_above_hull_meV_per_atom": 82, "cohesive_energy_eV_per_atom": 3.98, "band_gap_eV": 2.72, "gap_is_direct": false, "least_direct_gap_eV": 2.86, "density_g_per_cm3": 2.87, "volume_Å3_per_atom": 18.72, "magnetic_order": "none", "dimensions_of_bonding": 3, "is_polar": false, "nearest_neighbours_Å": {"Ge–F": 1.85, "K–F": 2.66}, "neighbours": {"K": "8 F at 2.66 to 2.89 Å", "Ge": "4 F (2 at 1.85 and 2 at 2.06 Å) [GeF₄, all to one side, with angles of 86, 87 and 168°]", "F1": "1 Ge at 1.85 Å and 4 K (2 at 2.81 and 2 at 2.89 Å)", "F2": "1 Ge at 2.06 Å and 4 K (1 at 2.66, 1 at 2.78 and 2 at 2.80 Å)"}, "shortest_distances_of_other_pairs_Å": {"Ge–Ge": 3.36, "K–Ge": 3.42, "K–K": 3.56}, "lowest_mixture_of_other_formulas": [{"formula": "K2GeF6", "space_group": "P-3m1", "share_of_atoms": 0.643, "formation_energy_eV_per_atom": -3.001, "structure_is_from": "the Materials Project"}, {"formula": "KF", "space_group": "Fm-3m", "share_of_atoms": 0.286, "formation_energy_eV_per_atom": -2.929, "structure_is_from": "the Materials Project"}, {"formula": "Ge", "share_of_atoms": 0.071}], "energy_above_that_mixture_meV_per_atom": 82}, "notes_on_the_results": {"notes": ["DFT reaches this structure both by itself and after a learned potential has taken the relaxation's first steps. No distortion of lower symmetry was looked for, except any that an order of spins or orbitals brings, so the crystal may be unstable against one.", "The crystal's relaxation began in space group P2_1/m with 14 atoms in the primitive cell, and ended within 0.03 Å of the higher symmetry of space group Cmcm.", "No moments survive from a start with parallel spins.", "The band gap is indirect, from Γ to the zone-boundary point k = (0, 1, 0). The least direct gap lies at Γ. Here k is in the reciprocal axes of the conventional cell."]}, "run_times": {"relaxation_and_ground_state": ["The learned potential PET-MAD, first guess at the structure, which DFT may not use (14 atoms): 13 s on 4 vCPUs (AMD EPYC).", "r²SCAN single point, 2 runs (14 atoms, 36 k-points, spin-polarised): 25 s each on 4 vCPUs (Intel Xeon).", "r²SCAN relaxation, 3 runs (14 atoms): from 6 s (36 k-points, 4 steps) to 11 s (36 k-points, 12 steps) on 16 vCPUs, summing to 27 s.", "r²SCAN relaxation, 2 runs (14 atoms, 24 k-points): 11 s (2 steps) and 35 s (12 steps) on 4 vCPUs (Intel Xeon).", "r²SCAN single point with band energies (14 atoms, 36 k-points, bands at 102 k-points): 16 s on 16 vCPUs (Intel Xeon).", "r²SCAN single point with band energies (14 atoms, 36 k-points, bands at 21 k-points): 18 s on 4 vCPUs (Intel Xeon).", "Together these used 20 vCPU-minutes."]}}